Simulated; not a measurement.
{"film": "amorphous Ga–Zn oxide (Ga:Zn = 1:1)", "defect": "one added H", "method": "Plane-wave PAW DFT in VASP 6.6.1, with the potentials In_d, Ga_d_GW, Zn, O and H, at 450 eV, in a periodic amorphous cell of about 72 metal atoms, made self-consistent at the one k-point (¼, ¼, ¼). Each run begins with a rough one in PBEsol, which in a charged cell gives a BRMIX warning, as it starts from neutral atoms. Every run is a single point at a structure that r²SCAN relaxed in our DFT code, in a cell that a learned potential had quenched. A defect's structure is a minimum from a search about one site. It needn't be the lowest there, nor its charge the stable one. The cell has one defect for about 100 O, and a uniform background cancels any charge. Its O are matched to the perfect film's by the least movement, which also names any vacant site, and a distance from the defect is from the nearest of that site and its H. r²SCAN and LAK are meta-GGAs, and HSE06 is a screened hybrid. A quadrupole coupling, as NMR sees it, is C_Q = eQV_zz/h, where V_zz is the largest principal value in size of the electric field gradient at the nucleus, with the atoms at rest and no spin. η is that tensor's asymmetry, from 0 to 1, and near 1 the sign of C_Q means little. Q is 2.85783 for ²H, −25.58 for ¹⁷O, 772 for ¹¹⁵In, 107 for ⁷¹Ga and 122 for ⁶⁷Zn, in mb (Pyykkö, Mol. Phys. 116, 1328, 2018), the last good to 8%. The cores are frozen, so their polarisation is left out. The atoms described are any H, any hydroxyl's O, the nearest metal to any H on metal and, where electrons are trapped, the nearby metal or pair of metals whose spheres gain most s electrons in r²SCAN. Beside an H, those must also match the metals that hold the electrons in our DFT code. If that leaves no O or no metal, the most changed one is added, which is that within 4 Å whose 1s level the defect moves most, up or down. In, Ga and Zn count as bonded to O within 2.65, 2.35 and 2.5 Å, and to H within 2.45, 2.2 and 2.25, and H to O within 1.3.", "film's_making": "The film is modelled by 8 cubic, periodic and stoichiometric cells of 162 atoms, with no surface and no hydrogen of their own. A learned potential cooled each from a melt, at 10 K/ps from 1,900 to 700 K, at no pressure. r²SCAN relaxed the cells to zero pressure, though a cube keeps a shear stress of about 1 GPa, and aged them: it put a vacancy (neutral, and +2) or a proton at each O, or a hydride beside each metal atom, relaxed, undid that and relaxed again, and kept any form that was over 0.04 eV lower with no O–O or metal–metal bond. A wider search can still find lower ones. A sputtered or ALD film isn't made so, and its structure may differ.", "known_errors": "Against PySCF's r²SCAN with all electrons in 11 small molecules, the gradients at In, Ga and Zn were on average 10 to 12% too small with the usual potentials, and 2 to 4% with semicore ones, which free the next s and p shells. With either they were about 4% too small at O, and 3% too large at H. In four cells of amorphous InGaZnO₄, semicore potentials raised In's by 10%, Ga's by 9% and Zn's by 4%. No value here is corrected for that. In five defects' cells with the usual potentials, a cutoff of 600 eV or four k-points moved an element's in r²SCAN by under 1% on average. No larger cell was tried, and no second code has repeated a film.", "lab_check": "Against seven measured couplings of Zn, Ga and O in crystalline oxides and hydroxides, r²SCAN's median miss was 20%, which misses our bar of 15%, LAK's 20% and HSE06's 18%. r²SCAN's were 20 to 26% too small at three Ga, 43% at the one Zn, and up to 17% too large at three O. With semicore potentials, which we tried afterwards, its median miss was 18%. We found none at In or H, or in a film.", "series": "Quadrupole couplings: added H atoms in amorphous Ga–Zn oxide (Ga:Zn = 1:1)", "cell": {"name": "cell 3, site 78", "atoms_with_no_defect": "Ga36 Zn36 O90", "side_Å": 12.71, "film's_density_g/cm³": 5.17}, "charge": "−1", "hydrogen_is": "a hydroxyl", "atoms_within_4_Å_of_the_defect_or_described_below,_by_their_numbers_in_this_cell,_xyz_in_Å": "H 162: 0.00 0.00 0.00; O 115: -0.04 0.27 0.93; O 78: -1.30 1.10 -1.38; O 95: 1.15 -0.92 -1.84; Zn 57: 1.57 -0.31 1.74; Zn 69: -0.47 2.21 0.90; Zn 46: 0.06 0.48 -2.60; Zn 56: -2.71 0.08 -0.37; O 161: 2.91 0.43 0.42; O 106: 0.98 3.02 -0.06; Zn 64: 2.90 -0.85 -1.08; Ga 20: 2.60 2.23 -0.01; Ga 31: -2.76 -0.26 2.10; O 156: -2.91 -1.66 -1.18; O 117: 1.34 -2.07 2.67; O 127: -1.47 -0.16 3.43; Zn 68: -2.29 -2.96 0.07; Ga 19: -1.95 2.75 -1.67; O 86: 0.27 2.59 2.74; Ga 17: 1.18 -2.51 -2.77; O 99: -2.15 3.27 0.24", "about_this_form": ["Its H is bonded as at charge +1, and metals nearby trap the two further electrons. Except in Ga-rich films with no In, such forms nearly always lie over their site's form at +1 in HSE06, even with the Fermi level at the conduction edge.", "The film doesn't go back once this defect is undone, so its changes include a lasting rearrangement."], "nuclei": [{"nucleus": "²H of atom 162", "is": "a hydroxyl's H", "neighbours_(and_how_many_O_each_metal_has)": "nearest O at 0.970 and 2.19 Å; its O has Zn at 1.89 Å (4 O), Zn at 1.98 Å (4 O)", "C_Q_MHz": {"r²SCAN": 0.286, "LAK": 0.286, "HSE06": 0.288}, "η": {"r²SCAN": 0.04, "LAK": 0.04, "HSE06": 0.04}}, {"nucleus": "¹⁷O of atom 115", "is": "a hydroxyl's O", "neighbours_(and_how_many_O_each_metal_has)": "Zn at 1.89 Å (4 O), Zn at 1.98 Å (4 O); H at 0.970 Å", "from_the_defect_Å": 0.97, "in_the_perfect_film": "Ga at 1.81 Å (4 O), Zn at 1.94 Å (4 O), Zn at 2.03 Å (4 O)", "moved_from_there_Å": 1.98, "in_the_perfect_film_in_r²SCAN": {"C_Q_MHz": 4.45, "η": 0.87}, "C_Q_MHz": {"r²SCAN": -6.24, "LAK": -6.48, "HSE06": -6.31}, "η": {"r²SCAN": 0.97, "LAK": 0.89, "HSE06": 0.97}}, {"nucleus": "⁷¹Ga of atom 31", "is": "a metal with a share of the trapped electrons", "neighbours": "O at 1.86, 1.93 and 2.02 Å; nearest metal Zn at 2.50 Å", "from_the_defect_Å": 3.48, "in_the_perfect_film": "O at 1.81, 1.82, 1.85 and 1.90 Å; nearest metal Ga at 3.02 Å", "moved_from_there_Å": 0.57, "s_electrons_gained_in_r²SCAN": 0.15, "in_the_perfect_film_in_r²SCAN": {"C_Q_MHz": 15.2, "η": 0.41}, "C_Q_MHz": {"r²SCAN": -29.5, "LAK": -30.9, "HSE06": -31.1}, "η": {"r²SCAN": 0.67, "LAK": 0.64, "HSE06": 0.64}}, {"nucleus": "⁶⁷Zn of atom 56", "is": "a metal with a share of the trapped electrons", "neighbours": "O at 1.93, 2.01 and 2.05 Å; nearest metal Ga at 2.50 Å", "from_the_defect_Å": 2.74, "in_the_perfect_film": "O at 1.89, 1.95, 2.03 and 2.05 Å; nearest metal Ga at 2.99 Å", "moved_from_there_Å": 0.22, "s_electrons_gained_in_r²SCAN": 0.05, "in_the_perfect_film_in_r²SCAN": {"C_Q_MHz": -21.0, "η": 0.9}, "C_Q_MHz": {"r²SCAN": 16.5, "LAK": 16.8, "HSE06": 17.0}, "η": {"r²SCAN": 0.64, "LAK": 0.61, "HSE06": 0.65}}], "other_atoms_within_4_Å": {"columns": "the atom (and its neighbours), its distance from the defect in Å, C_Q in MHz in the perfect film in r²SCAN, the same here in r²SCAN, LAK and HSE06, and η here in r²SCAN", "rows": ["O 78 (GaZn2) 2.19 4.17 4.63 4.29 4.76 0.33", "O 95 (GaZn2) 2.36 5.25 4.57 4.15 4.78 0.64", "Zn 57 (4 O) 2.36 -25.8 39.4 40.0 39.6 0.38", "Zn 69 (4 O) 2.43 28.4 -7.8 -7.8 -8.2 0.45", "Zn 46 (4 O) 2.65 24.9 20.4 20.9 20.8 0.05", "O 161 (GaZn3, was GaZn2) 2.97 4.37 -2.00 -1.94 -2.09 0.49", "O 106 (GaZn2) 3.18 5.25 4.95 4.56 5.16 0.60", "Zn 64 (4 O) 3.21 -10.4 -7.8 -7.8 -8.1 0.93", "Ga 20 (4 O) 3.42 13.9 16.0 16.0 16.7 0.81", "O 156 (Zn3) 3.55 5.20 4.84 4.45 5.00 0.39", "O 117 (GaZn3) 3.64 3.54 2.41 2.26 2.49 0.92", "O 127 (Ga2Zn) 3.74 4.01 5.01 4.59 5.18 0.21", "Zn 68 (4 O) 3.74 -23.9 -27.5 -27.6 -29.1 0.82", "Ga 19 (4 O) 3.76 22.9 26.7 26.8 27.8 0.70", "O 86 (Ga2Zn) 3.78 5.49 5.87 5.49 6.07 0.79", "Ga 17 (4 O) 3.92 -12.0 -9.6 -9.5 -9.9 0.74", "O 99 (Ga2Zn2) 3.92 2.93 -2.49 -2.40 -2.57 0.73"]}, "run_times": ["r²SCAN ground state, with core levels and field gradients, in VASP, 2 runs (162 to 163 atoms): 385 to 535 s each on 16 vCPUs (Intel Xeon).", "LAK ground state, with core levels and field gradients, in VASP (163 atoms): 623 s on 16 vCPUs (AMD EPYC).", "HSE06 ground state, with core levels and field gradients, in VASP (163 atoms): 2,857 s on 16 vCPUs (AMD EPYC)."]}